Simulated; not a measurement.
{"formula": "Sc6CuSe2", "space_group": "P-62m", "property": "optical response and colour of a metal", "method": {"name": "r²SCAN", "program": "dft", "known_error": "In our tests on 21 metals, its reflectance near 633 nm missed the measured one by 4 percentage points in the median, but by 19 to 28 in copper, TiN and AuAl₂, and in an earlier test by 38 in VN."}, "notes": ["The spectrum is that of independent particles, without local fields or spin–orbit coupling. The free electrons' damping isn't calculated, but taken as 0.1 eV. The transitions between bands are smeared by 0.1 eV, and their lifetimes, which would smooth peaks and dips, are left out.", "A reflectance is a flat surface's at normal incidence, and the colour is that of its mirror reflection in daylight. They and ε are means over polarisations. The film is free-standing and has that mean ε, and the sunlight is AM1.5G. The sphere is far smaller than the wavelength, and a value for a range is a mean over photon energy. The dip is the lowest clear local minimum from 390 to 750 nm, and its place is only rough.", "These are the figures of the magnetic order that is given, and can change much with that order. The plasma energy and colour can be far off if the moments are false.", "The lowest plasmon is taken as the first energy at which ε₁ rises through zero with an ε₂ under 2, or under 5 if that zero is sharp. The strongest peak of energy loss can lie far higher. Over 8 eV ε₁ often grazes zero, so the plasmon can be many eV wide, and another zero could have counted. Its energy hasn't been tested against measurement."], "caution": "The crystal's structure or ground state is in some doubt; see the notes after the results.", "values": {"unscreened_plasma_energy_of_free_electrons_eV": 2.39, "least_unscreened_plasma_energy_over_polarisations_eV": 1.34, "polarisation_of_plasmon_and_onset": "along c", "lowest_plasmon_eV": 10.14, "interband_onset_eV": null, "reflectance_percent": {"450 nm": 39, "550 nm": 50, "633 nm": 53, "650 nm": 53}, "permittivity_at_633_nm": {"ε1": -0.74, "ε2": 16}, "dip_in_reflectance": {"wavelength_nm": 460, "reflectance_percent": 37}, "interband_ε2": {"0.5 eV": 45, "0.75 eV": 31, "1 eV": 19, "1.25 eV": 27, "1.5 eV": 20, "2 eV": 16, "3 eV": 9.8, "5 eV": 7.1}, "plasmonic_quality_−ε1/ε2_at_633_nm": 0.05, "colour_CIELAB": {"L*": 76, "a*": -1, "b*": 11, "C*": 11}, "sunlight_absorbed_by_an_opaque_piece_percent": 48, "daylight_through_a_10_nm_film_percent": 32, "width_of_hyperbolic_range_eV": 0.0, "absorption_of_a_small_sphere_in_water_um2_per_um3": {"400 to 700 nm": 21, "700 to 1350 nm": 5.9}, "mean_interband_ε2_from_800_to_2500_nm": 27}, "structure": {"cell": {"a": 7.483, "c": 3.686}, "sites": [["Sc", "3f", 0.4006, 0, 0], ["Sc", "3g", 0.7472, 0, 0.5], ["Cu", "1a", 0, 0, 0], ["Se", "2d", "1/3", "2/3", 0.5]], "relaxed_in": "r²SCAN", "starting_structure": "a calculated one from the Open Quantum Materials Database"}, "ground_state": {"method": "r²SCAN", "program": "dft", "energy_above_hull_meV_per_atom": 82, "magnetic_order": "ferromagnetic", "kind_of_order_is_decided_in_this_method": false}, "notes_on_the_results": {"notes": ["The free electrons' plasma energy is 2.39 eV (1.3 across c and 3.7 along c). The plasmon is given for light polarised along c, where the crystal conducts best. That polarisation's ε₁ first rises through zero at 0.97 eV, but with an ε₂ of 21 that is too damped to count as a plasmon. The lowest zero that is sharp, or has little loss, is the plasmon at 10.14 eV. By axis, the lowest plasmons are: 6.22 eV (a zero at 0.38 eV is too damped) across c and none under 8 eV (a zero at 0.97 eV is too damped) along c.", "Up to 8 eV, the mean ε₂ of the transitions between bands has local peaks of 27 at 1.3 eV and 8.4 at 4.6 eV. For light polarised along c, the ε₂ of the transitions between bands is already over 1 at 0.3 eV, the lowest energy that is looked at, so no onset is given. A clear window, in which it stays under 1 just above the plasmon, is looked for only where the plasmon lies under 5 eV.", "At 633 nm, by axis, ε is 1.8 + 18i across c and −5.9 + 13i along c. Depending on the polarisation, it reflects 50% across c and 58% along c, a contrast of 8 points.", "Between 0.5 and 5 eV, a small sphere of it in water absorbs with its most prominent peak at 2.56 eV, where its cross-section for each volume is 27 μm² per μm³ and ε is −0.04 + 6.5i for the polarisation that absorbs most. By 5 eV that cross-section has risen further, to 56. The sphere's plasmon needs ε₁ near −3.5 and a small ε₂.", "From 4.71 eV to 5.90 eV, ε₁ is negative for one polarisation and positive for another, and that is the widest of several such stretches. But to count as hyperbolic it has to be larger in size than ε₂ in both, and no such range is 0.05 eV wide. Within that stretch it comes nearest at 5.74 eV, where ε is 2.0 + 6.3i across c and −1.6 + 5.2i along c.", "The remaining notes are on the crystal's structure and ground state.", "The magnetic order is undecided, since the lowest states are too close to rank with confidence. DFT often gives a metal weak moments that the real one lacks, so this one's may not be real."]}, "run_times": {"this_property": ["r²SCAN single point with independent-particle optics (9 atoms, 686 k-points, 144 bands, k·p interpolation between the k-points, spin-polarised): 6.1 min on 4 vCPUs (AMD EPYC)."]}}